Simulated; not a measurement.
{"formula": "FeCuZn4", "space_group": "Cmmm", "property": "magnetocrystalline anisotropy and orbital moments", "method": {"name": "r²SCAN with spin–orbit coupling, in the projected form, by second variation, summed by tetrahedra", "program": "dft", "known_error": "On 20 ferromagnetic metals in our tests, given their measured structures and orders, it had the measured easy direction for 16 and the anisotropy constant within a factor of two for 10, but another order can reverse its sign. r²SCAN has no unique form for spins that can tilt. On 60 random magnets with small cells, in the DFT code but with smearing, older PAW data and coarser k-meshes, the spin–orbit part in its multicollinear form, which we trust less, differed from the projected form's by a median of 21%, and had the other sign for 6. In the projected form, second variation came within 10% of self-consistent runs for 56 of the 58 of those that had both."}, "notes": ["The anisotropy field is 2K/M, the magnetic hardness is √(K/μ₀M²), and the bound on the energy product is for a coercivity as large as that field.", "The anisotropy is for 0 K, and includes the dipolar energy. We haven't tested the orbital moments against measurements.", "The remaining notes are on the crystal's structure and ground state.", "r²SCAN puts the magnetic metals Cr, Fe and Co too low in energy beside many of their compounds, so one that has been made can seem unstable, most of all where that element is among its competing phases.", "r²SCAN can give a metal moments that are too large, or that the real one lacks, and can choose the wrong order."], "structure": {"cell": {"a": 3.815, "b": 10.714, "c": 3.836}, "sites": [["Fe", "2a", 0, 0, 0], ["Cu", "2c", 0.5, 0, 0.5], ["Zn", "4i", 0, 0.3363, 0], ["Zn", "4j", 0, 0.1573, 0.5]], "relaxed_in": "r²SCAN", "starting_structure": "a calculated one from the Alexandria database"}, "values": {"anisotropy_constant_MJ_per_m3": 0.41, "anisotropy_energy_meV_per_magnetic_atom": 0.2, "easy_axis": "a", "hard_axis": "b", "direction_is_clear_of_the_k_point_error": true, "anisotropy_field_T": 2.9, "magnetic_hardness_parameter": 2.01, "bound_on_the_energy_product_kJ_per_m3": 25, "spin_magnetisation_T": 0.36, "orbital_moments_μB": {"spins along a": {"Fe": 0.055}, "spins along c": {"Fe": 0.052}}}, "ground_state": {"method": "r²SCAN", "program": "dft", "energy_above_hull_meV_per_atom": 73, "magnetic_order": "ferromagnetic"}, "notes_on_the_results": {"notes": ["Spin–orbit coupling is added to the collinear state by second variation. In r²SCAN the spin moments within atomic spheres are Fe 2.60 μB.", "The easiest direction is a. Spins along c cost 0.201 meV per magnetic atom more, and along b, the hardest, 0.374. The barrier between the first two is K = 0.41 MJ/m³, to within about 0.01 from the k-points and how they are summed.", "In meV per magnetic atom, the energy along c less that along a is made of +0.195 from spin–orbit coupling in second variation with smearing, +0.005 from removing the smearing and +0.001 from the dipolar fields between the atoms (without a sample's shape). Half the change in each element's spin–orbit energy is Fe +0.159, Cu +0.008, Zn +0.026. That splits what two elements cause together equally between them, and would add up to the first part if second order were exact.", "Orbital moments are means over a site's atoms, projected on orthogonalised (Löwdin) atomic orbitals, in second variation, and positive where parallel to the atom's spin.", "The dipolar part is summed over the spin density of the run without spin–orbit coupling. It leaves out each atom's field on itself, taking an atom to be all the points that lie nearest to it.", "In its projected form, r²SCAN sees the spin density only along the direction that is being tested, so a tilt of the spins away from that direction has no exchange field.", "The finest k-mesh has 4,608 points. The directions' energies are summed on it by tetrahedra, which have no smearing but converge more slowly with the k-mesh. The density, the spin and orbital moments and the elements' shares have a Gaussian smearing of 0.1 eV. The PAW data and the cutoff, of 561 eV, are the defaults of the DFT code."]}, "run_times": {"this_property": ["r²SCAN single point (6 atoms, 576 k-points, spin-polarised): 22 s on 4 vCPUs (Intel Xeon).", "NumPy and SciPy, dipolar sum over the spin density: 4 s on 4 vCPUs (Intel Xeon).", "r²SCAN single point with force-theorem magnetic anisotropy, continued from the converged state (6 atoms, 576 k-points, 4,608-point k-mesh for the non-self-consistent bands, spin-polarised): 3.0 min on 4 vCPUs (Intel Xeon).", "Together these used 14 vCPU-minutes."]}}